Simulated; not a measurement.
{"what": "Decomposition of Pt(CH3)2(cod) in the gas", "formula": "PtC10H18", "abbreviations": {"cod": "1,5-cyclooctadiene, C8H12"}, "about": "The first step by which one uncharged molecule falls into two, in the gas, which competes with atomic layer deposition. Routes of several steps, chains of radicals, reactions between molecules and those on surfaces weren't searched, and any of them can be far faster. The molecule is a precursor, a co-reactant or a possible by-product of a cycle that deposits a conductor, and may never have been made. Formulas show which atoms are joined, and no multiple bonds.", "method": {"program": "The DFT code, in Gaussian basis sets, with all electrons and scalar relativity (X2C), but for the values that are marked as in plane waves.", "search": "The learned potential OrbMol-v2 searched each species' shapes, conformers and spins. It also ranked the breaking of every bond outside a ring, and the usual eliminations, in which an atom or group moves through a ring of up to six to another that then leaves. It sought the saddles of up to six with low products. DFT followed the loss of each ligand from a metal, and what the potential found likeliest of the rest. Retro-ene steps, those that break two bonds of a ring, and most within one alkyl group weren't searched.", "structures": "The lowest few forms of each low spin, and the saddles, were relaxed in PBE0-D3(BJ), which also gave the harmonic vibrations. That used x2c-TZVPPall on C and H, and the energies' basis on other atoms.", "energies": "Single points on those structures, each with a search for lower electronic states, in x2c-TZVPPall (quadruple zeta from K on) with added diffuse functions, and with no counterpoise correction. Open shells are unrestricted, and so is a singlet where that lowers it. Each species has the spin that is lowest in ωB97M-V, which is the main method, and a saddle has the molecule's. ωB97M(2) is a double hybrid, which can fail badly for a partly filled d shell.", "CCSD(T)": "On restricted Hartree–Fock orbitals, in x2c-TZVPPall, plus MP2's change on going to x2c-QZVPPall with added diffuse functions. Hf to Hg instead have cc-pwCVTZ-PP and cc-pwCVQZ-PP, with core potentials. The valence is correlated, with any shells just under it. It isn't extrapolated to a complete basis.", "plane_waves": "Four functionals that are used on metals' surfaces are shown for comparison, and enter no rate. They are PAW single points on the same structures and spins, with 10 Å or more between periodic images, and cutoffs centred on 510 or 570 eV. RPBE has no dispersion, and optB88-vdW is close kin to rev-vdW-DF2, so their agreement shows little.", "thermal_terms": "An ideal gas of rigid rotors with unscaled harmonic vibrations, in one conformer. The entropy of modes under about 100 cm⁻¹ is damped by Grimme's formula. All the methods share these terms, and the spin–orbit shift.", "charges_and_bond_orders": "Intrinsic charges come from the DFT code's own form of intrinsic atomic orbitals, and bond orders are Wiberg–Mayer indices in similar orbitals.", "rates": "A channel with a saddle has transition-state theory's rate, with no tunnelling. One without is a rough ceiling, as no path was calculated: the equilibrium constant, times the rate at which its products would rejoin at every collision of hard spheres 5 Å across. That ceiling and kT/h cap every channel. A barrier to rejoining, a change of spin or the need to line up can make the real rate lower by powers of ten. Each is then slowed to 100 Pa of N2 by Lindemann and Hinshelwood's formula, with strong collisions and harmonic states. They're forward rates alone, and an error of 10 kJ/mol changes one 8-fold at 300 °C. The shared entropies' error can be tenfold too, and isn't in the spread."}, "check_against_measurements": "On 25 measured binding enthalpies of neutral ligands (mostly CO on transition metals, and amines and ethers on group 13), ωB97M-V is off by a mean of 13 kJ/mol (12%), and misses the marks that were set beforehand. A check on 9 measured activation energies (of β-hydride elimination from alkyls of B, Al and Ga, and of the decay of SiH4, Si2H6 and GeH4) missed its marks, as only 5 gave a saddle in PBE0. With ωB97M-V added for such saddles, 9 of the same cases give one, and ωB97M-V is off by a mean of 10 kJ/mol (6.3%), and most on Si2H6, whose saddle lies under its products. Its changes between like molecules are 83% off, and too few are clear for a verdict. On 30 measured transition metals' bond enthalpies (nearly all to F, Cl or methyl, and none of them to Zr or Hf), ωB97M-V is off by a mean of 18 kJ/mol (4.8%), and passes the marks that were set beforehand. Those had too few cases like this molecule's fastest channel to check it. Against 5 measured rates of silanes' and aluminium alkyls' eliminations at high pressure, the rates were off by a mean factor of 18.1 in ωB97M-V, 19.8 in PBE0-D3(BJ) and 86.0 in r²SCAN-D4. As free-energy barriers, in ωB97M-V, 8 differences between them of over 0.2 eV (0.68 on average) were 29% off, and 100% had the right sign. So ωB97M-V missed our pass mark (tenfold, with differences under 50% off and 85% right in sign). No transition metal's rate was checked, nor the slowing at low pressure.", "searched": {"starts_of_the_molecule": 34, "channels_ranked_by_the_learned_potential": 9, "saddles_sought": 4, "saddles_that_it_found": 3}, "doubts": ["The total lacks Pt(CH3)2(cod) → Pt(cod) + C2H6, which has no rate but may be faster.", "A cyclic diene can pass its hydrogens to the metal and on to another ligand, or lose them as H2, in several steps, which the total lacks."], "channels": [{"reaction": "Pt(CH3)2(cod) → Pt(CH3)2 + cod", "how": "a ligand leaves the metal", "products_less_the_molecule": {"enthalpy_at_298_K_kJ_per_mol": {"ωB97M-V": 233.9, "PBE0-D3(BJ)": 236.7, "r²SCAN-D4": 240.1, "ωB97M(2)": 259.9, "CCSD(T)": 234.5}, "agreement": "They agree on its sign, and span 26 kJ/mol, or 11% of ωB97M-V's.", "the_same_in_plane_waves": {"rev-vdW-DF2": 222.5, "r²SCAN+rVV10": 245.9, "optB88-vdW": 211.9, "RPBE": 143.1}, "spin–orbit_shift_within_those_kJ_per_mol (self-consistent two-component PBE0's)": 1.6, "PBE0-D3(BJ)_entropy_at_298_K_and_1_bar_J_per_mol_K": 209}, "ceiling_on_the_forward_rate_at_300_°C": {"log10_per_s_in_100_Pa_of_N2": {"ωB97M-V": -0.9, "PBE0-D3(BJ)": -1.1, "r²SCAN-D4": -1.4, "ωB97M(2)": -3.2, "CCSD(T)": -0.9}, "in_ωB97M-V": {"at_high_pressure": {"log10_per_s": -0.9, "Arrhenius_energy_kJ_per_mol": 228, "log10_of_the_prefactor_per_s": 19.9}, "log10_of_the_share_of_10_Pa_of_this_reactant_that_this_step_alone_would_split_at_equilibrium": -3.2}}}, {"reaction": "Pt(CH3)2(cod) → Pt(cyclo[CH2CH2CHCHCH2CHCHCH])(CH3) + CH4", "how": "H moves from C to C, in a form in which a ligand has partly or wholly let go of the metal", "products_less_the_molecule": {"enthalpy_at_298_K_kJ_per_mol": {"ωB97M-V": 106.9, "PBE0-D3(BJ)": 105.7, "r²SCAN-D4": 104.4, "ωB97M(2)": 111.9, "CCSD(T)": 99.9}, "agreement": "They agree on its sign, and span 12 kJ/mol, or 11% of ωB97M-V's.", "the_same_in_plane_waves": {"rev-vdW-DF2": 94.9, "r²SCAN+rVV10": 107.0, "optB88-vdW": 90.8, "RPBE": 54.2}, "PBE0-D3(BJ)_entropy_at_298_K_and_1_bar_J_per_mol_K": 160}, "saddle": {"notes": "It's the lowest of 16 tries with the learned potential, refined in PBE0-D3(BJ). Only the potential's own saddle, which lies close by, was followed downhill to both sides. At the saddle these bonds of the molecule are already open: Pt–C (3.62 Å). So it may join an isomer of the molecule to a complex of the products. The opening's own barrier wasn't calculated, which makes the rate a ceiling for this route, and another molecule's saddle may be of another kind.", "over_the_molecule": {"enthalpy_at_298_K_kJ_per_mol": {"ωB97M-V": 226.3, "PBE0-D3(BJ)": 219.7, "r²SCAN-D4": 223.3, "ωB97M(2)": 232.7, "CCSD(T)": 226.7}, "agreement": "They agree on its sign, and span 13 kJ/mol, or 6% of ωB97M-V's.", "the_same_in_plane_waves": {"rev-vdW-DF2": 214.5, "r²SCAN+rVV10": 225.6, "optB88-vdW": 217.5, "RPBE": 202.0}, "spin–orbit_shift_within_those_kJ_per_mol (self-consistent two-component PBE0's)": 1.4, "PBE0-D3(BJ)_entropy_at_298_K_and_1_bar_J_per_mol_K": 17}, "in_PBE0-D3(BJ)": {"imaginary_wavenumber_cm⁻¹": 1065, "breaking": [{"bond": "C–H", "length_Å": 1.764, "PBE0_order": 0.29}, {"bond": "Pt–C", "length_Å": 2.143, "PBE0_order": 0.51}], "forming": [{"bond": "C–H", "length_Å": 1.59, "PBE0_order": 0.33}], "atoms_Å": "Pt 0.000 0.000 0.000; C -1.842 0.969 0.001; H -1.927 1.654 0.851; H -2.664 0.249 0.074; H -1.993 1.552 -0.911; C 0.218 0.579 -2.052; H -0.669 0.132 -2.501; H 0.133 1.664 -2.043; H 1.070 0.311 -2.685; C -0.618 -0.834 1.954; H -1.471 -0.239 2.263; C 0.599 -0.178 2.073; H 0.574 0.824 2.490; C 1.957 -0.762 1.757; H 2.264 -1.594 2.394; H 2.700 0.025 1.889; C 1.881 -1.128 0.270; H 1.190 -0.166 -1.038; H 2.779 -0.788 -0.247; C 1.596 -2.524 -0.101; H 1.977 -2.815 -1.077; C 0.920 -3.459 0.571; H 0.837 -4.431 0.096; C 0.203 -3.316 1.882; H 0.895 -3.092 2.698; H -0.230 -4.286 2.133; C -0.938 -2.303 1.908; H -1.615 -2.490 1.069; H -1.531 -2.499 2.810"}}, "ceiling_on_the_forward_rate_at_300_°C": {"log10_per_s_in_100_Pa_of_N2": {"ωB97M-V": -6.8, "PBE0-D3(BJ)": -6.2, "r²SCAN-D4": -6.5, "ωB97M(2)": -7.4, "CCSD(T)": -6.8}, "in_ωB97M-V": {"at_high_pressure": {"log10_per_s": -6.8, "Arrhenius_energy_kJ_per_mol": 229, "log10_of_the_prefactor_per_s": 14.1}, "log10_of_the_share_of_10_Pa_of_this_reactant_that_this_step_alone_would_split_at_equilibrium": 0.0}}}, {"reaction": "Pt(CH3)2(cod) → Pt(CH3)(cod) + CH3", "how": "a ligand leaves the metal", "products_less_the_molecule": {"enthalpy_at_298_K_kJ_per_mol": {"ωB97M-V": 298.6, "PBE0-D3(BJ)": 292.3, "r²SCAN-D4": 280.3, "ωB97M(2)": 309.2, "CCSD(T)": 300.9}, "agreement": "They agree on its sign, and span 29 kJ/mol, or 10% of ωB97M-V's.", "the_same_in_plane_waves": {"rev-vdW-DF2": 295.5, "r²SCAN+rVV10": 281.7, "optB88-vdW": 289.3, "RPBE": 252.5}, "spin–orbit_shift_within_those_kJ_per_mol (self-consistent two-component PBE0's)": -1.1, "PBE0-D3(BJ)_entropy_at_298_K_and_1_bar_J_per_mol_K": 178}, "ceiling_on_the_forward_rate_at_300_°C": {"log10_per_s_in_100_Pa_of_N2": {"ωB97M-V": -7.9, "PBE0-D3(BJ)": -7.3, "r²SCAN-D4": -6.3, "ωB97M(2)": -8.9, "CCSD(T)": -8.1}, "in_ωB97M-V": {"at_high_pressure": {"log10_per_s": -7.9, "Arrhenius_energy_kJ_per_mol": 297, "log10_of_the_prefactor_per_s": 19.1}, "log10_of_the_share_of_10_Pa_of_this_reactant_that_this_step_alone_would_split_at_equilibrium": -6.9}}}, {"reaction": "Pt(CH3)2(cod) → Pt(cod) + C2H6", "how": "an elimination", "products_less_the_molecule": {"enthalpy_at_298_K_kJ_per_mol": {"ωB97M-V": 181.1, "PBE0-D3(BJ)": 180.0, "r²SCAN-D4": 198.9, "ωB97M(2)": 198.0, "CCSD(T)": 177.1}, "agreement": "They agree on its sign, and span 22 kJ/mol, or 12% of ωB97M-V's.", "the_same_in_plane_waves": {"rev-vdW-DF2": 179.2, "r²SCAN+rVV10": 202.3, "optB88-vdW": 171.5, "RPBE": 114.0}, "spin–orbit_shift_within_those_kJ_per_mol (self-consistent two-component PBE0's)": 6.2, "PBE0-D3(BJ)_entropy_at_298_K_and_1_bar_J_per_mol_K": 164}, "saddle": "In 24 tries the learned potential found no saddle that joins these, which doesn't show that there is none. It has no rate."}], "these_channels_together": {"conditions": "10 Pa of the vapour in 100 Pa of N2. In ωB97M-V at 300 °C the fastest is Pt(CH3)2(cod) → Pt(CH3)2 + cod, which has only a ceiling. It's for single molecules, with no oligomer counted.", "fastest_of_them_at_300_°C": "the same in every method", "log10_of_the_ceiling_on_the_forward_rate_per_s": {"100 °C": {"ωB97M-V": -12.1, "PBE0-D3(BJ)": -12.5, "r²SCAN-D4": -13.0, "ωB97M(2)": -15.8, "CCSD(T)": -12.2}, "200 °C": {"ωB97M-V": -5.3, "PBE0-D3(BJ)": -5.6, "r²SCAN-D4": -6.0, "ωB97M(2)": -8.2, "CCSD(T)": -5.4}, "300 °C": {"ωB97M-V": -0.9, "PBE0-D3(BJ)": -1.1, "r²SCAN-D4": -1.4, "ωB97M(2)": -3.2, "CCSD(T)": -0.9}, "400 °C": {"ωB97M-V": 2.2, "PBE0-D3(BJ)": 2.0, "r²SCAN-D4": 1.7, "ωB97M(2)": 0.2, "CCSD(T)": 2.2}}, "spread_across_methods_in_powers_of_ten": {"100 °C": 3.6, "200 °C": 2.9, "300 °C": 2.4, "400 °C": 2.0}, "°C_at_which_the_ceiling_on_the_forward_rate_reaches_0.01_per_s": {"ωB97M-V": 270, "PBE0-D3(BJ)": 275, "r²SCAN-D4": 285, "ωB97M(2)": 335, "CCSD(T)": 270}, "°C_at_which_Pt(CH3)2(cod) → Pt(CH3)2 + cod_alone_would_split_1%_of_10_Pa_of_its_reactant_at_equilibrium": {"ωB97M-V": 375, "PBE0-D3(BJ)": 385, "r²SCAN-D4": 395, "ωB97M(2)": 450, "CCSD(T)": 380}}, "species": [{"species": "Pt(CH3)2(cod)", "spin_in_ωB97M-V": "singlet", "spins_relaxed_in_DFT": ["singlet"], "in_PBE0-D3(BJ)": {"ligands": [{"ligand": "CH3", "count": 2, "distances_Å": {"Pt–C": [2.052]}, "summed_bond_order": 0.7, "intrinsic_charge_e": -0.34}, {"ligand": "cod", "count": 1, "distances_Å": {"Pt–C": [2.199, 2.2, 2.223, 2.223]}, "summed_bond_order": 1.36, "intrinsic_charge_e": -0.09}], "centre's_charge_e": {"intrinsic": 0.76, "Bader": 0.41}, "dipole_moment_D": 3.68, "highest_filled_level_eV": -6.27, "orbital_gap_eV": 5.4, "zero_point_energy_kJ_per_mol": 673.0, "entropy_at_298_K_J_per_mol_K": 458, "atoms_Å": "Pt 0.000 0.000 0.000; C -1.367 1.530 -0.021; H -1.384 2.088 0.920; H -2.366 1.113 -0.184; H -1.174 2.230 -0.836; C -0.199 -0.033 -2.042; H -1.242 0.081 -2.345; H 0.354 0.811 -2.467; H 0.194 -0.952 -2.487; C -0.391 -0.403 2.127; H -1.341 0.088 2.316; C 0.731 0.401 2.061; H 0.577 1.469 2.174; C 2.152 -0.083 2.233; H 2.167 -0.939 2.908; H 2.729 0.699 2.729; C 2.836 -0.429 0.904; H 3.227 0.488 0.459; H 3.705 -1.074 1.085; C 1.923 -1.061 -0.108; H 2.231 -0.937 -1.142; C 0.948 -2.005 0.151; H 0.539 -2.535 -0.703; C 0.684 -2.626 1.502; H 1.612 -2.673 2.070; H 0.371 -3.662 1.355; C -0.403 -1.895 2.300; H -1.382 -2.251 1.971; H -0.327 -2.153 3.363"}}, {"species": "Pt(CH3)2", "spin_in_ωB97M-V": "singlet", "spins_relaxed_in_DFT": ["singlet", "triplet"], "in_PBE0-D3(BJ)": {"ligands": [{"ligand": "CH3", "count": 2, "distances_Å": {"Pt–C": [1.957]}, "summed_bond_order": 0.99, "intrinsic_charge_e": -0.13}], "centre's_charge_e": {"intrinsic": 0.26, "Bader": 0.08}, "atoms_Å": "Pt 0.000 0.000 0.000; C 0.189 1.673 0.998; H -0.823 1.874 1.385; H 0.498 2.493 0.347; H 0.881 1.562 1.834; C 1.776 -0.416 -0.712; H 1.633 -1.358 -1.264; H 2.120 0.359 -1.399; H 2.500 -0.571 0.090"}}, {"species": "cod", "spin_in_ωB97M-V": "singlet", "in_PBE0-D3(BJ)": {"bond_lengths_Å": {"C–H": [1.09, 1.1], "C–C": [1.33, 1.5, 1.53]}, "atoms_Å": "C 0.000 0.000 0.000; H 0.542 -0.604 -0.724; C 0.739 0.800 0.763; H 1.810 0.787 0.573; C 0.301 1.754 1.836; H -0.476 1.320 2.462; H 1.148 1.934 2.502; C -0.153 3.109 1.292; H 0.690 3.571 0.765; H -0.362 3.780 2.135; C -1.325 3.129 0.363; H -1.431 4.064 -0.181; C -2.238 2.197 0.105; H -2.987 2.454 -0.639; C -2.364 0.813 0.674; H -3.401 0.489 0.560; H -2.170 0.803 1.745; C -1.480 -0.214 -0.034; H -1.699 -1.211 0.370; H -1.780 -0.263 -1.087"}}, {"species": "Pt(CH3)(cod)", "spin_in_ωB97M-V": "doublet", "spins_relaxed_in_DFT": ["doublet"], "in_PBE0-D3(BJ)": {"ligands": [{"ligand": "CH3", "count": 1, "distances_Å": {"Pt–C": [2.054]}, "summed_bond_order": 0.75, "intrinsic_charge_e": -0.4}, {"ligand": "cod", "count": 1, "distances_Å": {"Pt–C": [2.183, 2.205, 2.206, 2.265]}, "summed_bond_order": 1.56, "intrinsic_charge_e": -0.11}], "centre's_charge_e": {"intrinsic": 0.51, "Bader": 0.2}, "atoms_Å": "Pt 0.000 0.000 0.000; C -1.824 0.485 -0.812; H -2.067 1.530 -0.590; H -2.652 -0.137 -0.456; H -1.781 0.392 -1.903; C 2.049 -0.767 0.286; H 2.604 -0.355 -0.551; C 1.736 0.102 1.318; H 2.092 1.125 1.229; C 1.286 -0.290 2.699; H 0.809 0.586 3.144; H 2.153 -0.518 3.331; C 0.295 -1.464 2.736; H 0.831 -2.414 2.753; H -0.261 -1.417 3.674; C -0.683 -1.459 1.592; H -1.688 -1.114 1.813; C -0.495 -2.114 0.386; H -1.375 -2.286 -0.226; C 0.715 -2.916 0.000; H 0.691 -3.036 -1.085; H 0.645 -3.927 0.420; C 2.051 -2.274 0.402; H 2.325 -2.562 1.417; H 2.835 -2.675 -0.243"}}, {"species": "CH3", "spin_in_ωB97M-V": "doublet", "in_PBE0-D3(BJ)": {"bond_lengths_Å": {"C–H": [1.08]}, "atoms_Å": "C 0.000 0.000 0.000; H 0.208 0.568 0.894; H -0.318 -1.029 0.076; H 0.110 0.460 -0.970"}}, {"species": "Pt(cyclo[CH2CH2CHCHCH2CHCHCH])(CH3)", "spin_in_ωB97M-V": "singlet", "spins_relaxed_in_DFT": ["singlet", "triplet"], "in_PBE0-D3(BJ)": {"ligands": [{"ligand": "CH3", "count": 1, "distances_Å": {"Pt–C": [2.039]}, "summed_bond_order": 0.7, "intrinsic_charge_e": -0.39}, {"ligand": "cyclo[CH2CH2CHCHCH2CHCHCH]", "count": 1, "distances_Å": {"Pt–C": [2.015, 2.155, 2.208]}, "summed_bond_order": 1.63, "intrinsic_charge_e": -0.14}], "centre's_charge_e": {"intrinsic": 0.53, "Bader": 0.27}, "atoms_Å": "Pt 0.000 0.000 0.000; C -1.436 0.225 -1.430; H -2.394 -0.162 -1.059; H -1.192 -0.323 -2.345; H -1.583 1.275 -1.701; C 1.466 2.272 -0.550; H 1.153 3.069 -1.218; C 1.828 2.574 0.696; H 1.842 3.612 1.009; C 2.182 1.539 1.725; H 2.105 1.993 2.714; H 3.238 1.260 1.617; C 1.337 0.275 1.736; H 0.691 0.186 2.605; C 1.638 -0.905 1.070; H 1.250 -1.831 1.485; C 2.730 -1.055 0.049; H 2.536 -1.979 -0.500; H 3.702 -1.188 0.540; C 2.787 0.123 -0.928; H 3.100 -0.241 -1.908; H 3.547 0.840 -0.611; C 1.450 0.884 -1.084; H 1.120 0.873 -2.121"}}, {"species": "CH4", "spin_in_ωB97M-V": "singlet", "in_PBE0-D3(BJ)": {"bond_lengths_Å": {"C–H": [1.09]}, "atoms_Å": "C 0.000 0.000 0.000; H 0.445 -0.873 -0.475; H -1.022 0.125 -0.354; H -0.004 -0.137 1.080; H 0.582 0.885 -0.251"}}, {"species": "Pt(cod)", "spin_in_ωB97M-V": "singlet", "spins_relaxed_in_DFT": ["singlet", "triplet"], "in_PBE0-D3(BJ)": {"ligands": [{"ligand": "cod", "count": 1, "distances_Å": {"Pt–C": [2.02, 2.02]}, "summed_bond_order": 1.46, "intrinsic_charge_e": -0.01}], "centre's_charge_e": {"intrinsic": 0.01, "Bader": -0.1}, "atoms_Å": "Pt 0.000 0.000 0.000; C -2.780 2.412 2.413; H -3.178 2.822 3.337; C -3.632 1.991 1.486; H -4.697 2.073 1.685; C -3.237 1.342 0.201; H -4.021 1.511 -0.541; H -2.319 1.780 -0.199; C -3.027 -0.167 0.338; H -3.813 -0.584 0.982; H -3.173 -0.633 -0.642; C -1.704 -0.683 0.842; H -1.681 -1.770 0.740; C -0.774 -0.223 1.852; H -0.235 -1.055 2.310; C -0.764 0.951 2.796; H 0.278 1.072 3.108; H -1.309 0.653 3.702; C -1.294 2.302 2.313; H -0.835 3.085 2.921; H -0.953 2.455 1.285"}}, {"species": "C2H6", "spin_in_ωB97M-V": "singlet", "in_PBE0-D3(BJ)": {"bond_lengths_Å": {"C–H": [1.09], "C–C": [1.52]}, "atoms_Å": "C 0.000 0.000 0.000; H -0.835 0.075 -0.699; H 0.750 -0.650 -0.455; H 0.440 0.995 0.092; C -0.451 -0.534 1.348; H -0.893 -1.528 1.256; H -1.201 0.117 1.803; H 0.384 -0.609 2.047"}}], "relaxed_again_in_plane_waves": {"method": "From the same search, relaxed in rev-vdW-DF2 with the spin held, and with vibrations by finite differences. Its entropy is harmonic, at 1 bar, with softer modes raised to 50 cm⁻¹.", "species": [{"species": "Pt(CH3)2(cod)", "in_rev-vdW-DF2": {"spin": "singlet", "entropy_at_298_K_J_per_mol_K": 462, "wavenumbers_cm⁻¹_(imaginary_as_negative)": "90 111 128 133 156 168 188 227 236 258 293 307 358 421 439 485 530 547 551 668 683 716 749 756 766 812 815 833 837 850 851 884 955 964 972 981 994 1062 1072 1142 1165 1175 1193 1209 1212 1219 1234 1289 1296 1323 1326 1363 1367 1404 1411 1415 1421 1423 1426 1441 1470 1508 1515 2906 2907 2913 2915 2956 2961 2961 2963 2981 2982 2989 3002 3005 3006 3040 3040 3053 3056"}}]}, "run_times": ["search over shapes, conformers and spins, with the learned potential OrbMol-v2, 2 runs (25 to 29 atoms): 118 to 182 s each on 16 vCPUs (AMD EPYC).", "rev-vdW-DF2 relaxations and vibrations in plane waves, in the DFT code (29 atoms): 1,133 s on 16 vCPUs (AMD EPYC).", "single points in four functionals in plane waves, in the DFT code, 5 runs (24 to 29 atoms): 70 to 182 s each on 16 vCPUs (AMD EPYC).", "PBE0-D3(BJ) relaxations and vibrations, in the DFT code, 3 runs (24 to 29 atoms): 281 to 421 s each on 16 vCPUs (AMD EPYC).", "single points in four functionals, with PBE0's charges and bond orders, in the DFT code, 4 runs (24 to 29 atoms): 154 to 399 s each on 16 vCPUs (AMD EPYC).", "survey of the ways to fall apart, with the learned potential OrbMol-v2 (29 atoms): 74 s on 16 vCPUs (AMD EPYC).", "PBE0 single points without and with spin–orbit coupling, in the DFT code, 6 runs (20 to 29 atoms): 6 to 115 s each on 8 vCPUs (AMD EPYC).", "CCSD(T) in a triple-zeta basis, and MP2 in a quadruple-zeta one, in the DFT code, 3 runs (24 to 29 atoms): 35 to 66 s each on one H200.", "search over shapes, conformers and spins, with the learned potential OrbMol-v2, 7 runs (4 to 24 atoms): 13 to 250 s each on 4 vCPUs (AMD EPYC, Intel Xeon).", "PBE0-D3(BJ) relaxations and vibrations, in the DFT code, 4 runs (4 to 9 atoms): 8 to 247 s each on 4 vCPUs (AMD EPYC).", "single points in four functionals, with PBE0's charges and bond orders, in the DFT code, 4 runs (4 to 9 atoms): 8 to 238 s each on 4 vCPUs (AMD EPYC).", "PBE0 single points without and with spin–orbit coupling, in the DFT code, 4 runs (4 to 9 atoms): 3 to 15 s each on 4 vCPUs (AMD EPYC).", "CCSD(T) in a triple-zeta basis, and MP2 in a quadruple-zeta one, in the DFT code, 2 runs (9 to 20 atoms): 34 to 229 s each on 16 vCPUs (AMD EPYC).", "single points in four functionals in plane waves, in the DFT code, 6 runs (4 to 21 atoms): 52 to 200 s each on 8 vCPUs (AMD EPYC).", "PBE0-D3(BJ) relaxations and vibrations, in the DFT code, 2 runs (20 to 21 atoms): 38 to 830 s each on 8 vCPUs (AMD EPYC).", "single points in four functionals, with PBE0's charges and bond orders, in the DFT code, 2 runs (20 to 21 atoms): 87 to 1,065 s each on 8 vCPUs (AMD EPYC).", "CCSD(T) in a triple-zeta basis, and MP2 in a quadruple-zeta one, in the DFT code (25 atoms): 177 s on one H100.", "CCSD(T) in a triple-zeta basis, and MP2 in a quadruple-zeta one, in the DFT code, 3 runs (4 to 8 atoms): 4 to 8 s each on 4 vCPUs (AMD EPYC).", "search for a saddle point, with the learned potential OrbMol-v2, 4 runs (29 atoms): 282 to 906 s each on 16 vCPUs (AMD EPYC, Intel Xeon).", "PBE0-D3(BJ) saddle search and vibrations, in the DFT code (29 atoms): 268 s on 16 vCPUs (AMD EPYC).", "CCSD(T) in a triple-zeta basis, and MP2 in a quadruple-zeta one, in the DFT code (21 atoms): 941 s on 32 vCPUs (AMD EPYC)."]}